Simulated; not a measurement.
{"formula": "HfZrNb2Sn2", "space_group": "I4mm", "property": "relaxed structure and formation energy", "method": {"name": "r²SCAN", "program": "dft", "known_error": "On alloys and other crystals with few anions or none in our tests, it missed measured formation enthalpies by 0.05 eV per atom and volumes by 1.5% on average. Its competing phases and elements may have used any of our builds. Put on one zero, their energies agreed within 0.13 meV per atom in nine of ten, but about one magnetic run in fifty ended in another state."}, "notes": ["A learned potential took the relaxation's first steps, and DFT finished it. No distortion of lower symmetry was looked for, except any that an order of spins or orbitals brings, so the crystal may be unstable against one.", "The values with spin–orbit coupling rest on a further run, with no atom moved. All the others leave it out.", "The hull is built from a list of measured and predicted phases of these elements, in the same method. Most of those were relaxed by a learned potential and then loosely by DFT, which in a few left the potential's cell as it was.", "In our tests the cohesive energies of 22 transition metals missed by 0.4 eV per atom on average, and a compound carries its elements' errors in proportion.", "The states at the Fermi level are averaged over about 0.1 eV.", "A label such as Sn1 counts that element's sites, in the structure's order.", "Our list of phases has no other structure of this formula, so none was compared.", "r²SCAN puts grey tin, the reference for Sn, about 0.1 eV per atom too far below white tin, the metal (against the real difference in Mehl et al., arXiv:2010.07168). So a metal's formation energy can be about 0.1 eV too high for each Sn atom, as our fit to measured intermetallics also finds, with a wide scatter. That changes its energy above the hull only where elemental Sn is a competing phase."], "structure": {"cell": {"a": 4.049, "c": 15.419}, "sites": [["Hf", "2a", 0, 0, 0], ["Zr", "2a", 0, 0, 0.3428], ["Nb", "4b", 0, 0.5, 0.1702], ["Sn", "2a", 0, 0, 0.5329], ["Sn", "2a", 0, 0, 0.8086]], "relaxed_in": "r²SCAN", "before_relaxation": {"source": "a calculated one from the Open Quantum Materials Database", "space_group": "I4mm", "cell": {"a": 4.056, "c": 15.447}, "sites": [["Hf", "2a", 0, 0, 0], ["Zr", "2a", 0, 0, 0.3432], ["Nb", "4b", 0, 0.5, 0.1703], ["Sn", "2a", 0, 0, 0.5329], ["Sn", "2a", 0, 0, 0.809]]}}, "values": {"formation_energy_eV_per_atom": -0.407, "energy_above_hull_meV_per_atom": 1, "cohesive_energy_eV_per_atom": 5.65, "band_gap_eV": 0.0, "states_at_fermi_level_per_eV_per_atom": 0.46, "unenhanced_sommerfeld_coefficient_mJ_per_K2_per_mol_of_atoms": 1.08, "density_g_per_cm3": 9.11, "volume_Å3_per_atom": 21.06, "magnetic_order": "none", "formation_energy_with_spin_orbit_eV_per_atom": -0.41, "band_gap_with_spin_orbit_eV": 0.0, "states_at_fermi_level_with_spin_orbit_per_eV_per_atom": 0.47, "dimensions_of_bonding": 3, "is_polar": true, "nearest_neighbours_Å": {"Nb–Nb": 2.86, "Hf–Sn": 2.91, "Zr–Sn": 2.91}, "neighbours": {"Hf": "5 Sn (4 at 2.91 and 1 at 2.95 Å), 4 Nb at 3.31 Å and 4 Zr at 3.75 Å", "Zr": "5 Sn (4 at 2.91 and 1 at 2.93 Å), 4 Nb at 3.34 Å and 4 Hf at 3.75 Å", "Nb": "4 Nb at 2.86 Å, 4 Sn (2 at 2.93 and 2 at 2.94 Å), 2 Hf at 3.31 Å and 2 Zr at 3.34 Å [cuboctahedron]", "Sn1": "4 Hf at 2.91 Å, 4 Nb at 2.93 Å and 1 Zr at 2.93 Å", "Sn2": "4 Zr at 2.91 Å, 4 Nb at 2.94 Å and 1 Hf at 2.95 Å"}, "lowest_mixture_of_other_formulas": [{"formula": "HfNbSn", "space_group": "I4/mmm", "share_of_atoms": 0.5, "formation_energy_eV_per_atom": -0.35, "structure_is_from": "Alexandria"}, {"formula": "ZrNbSn", "space_group": "I4/mmm", "share_of_atoms": 0.5, "formation_energy_eV_per_atom": -0.466, "structure_is_from": "Alexandria"}], "energy_above_that_mixture_meV_per_atom": 1}, "notes_on_the_results": {"notes": ["The formation energy is relative to hcp Hf, ω-Zr (lower in r²SCAN than its usual form), bcc Nb and grey Sn.", "No lower state came from starting with parallel or opposed spins."]}, "run_times": {"relaxation_and_ground_state": ["The learned potential PET-MAD, first guess at the structure, which DFT may not use (6 atoms): 13 s on 4 vCPUs (AMD EPYC).", "r²SCAN single point, 11 runs: from 19 s (6 atoms, 243 k-points, light settings) to 74 s (12 atoms, 144 k-points, spin-polarised, light settings) on 4 vCPUs (Intel Xeon), summing to 6.1 min.", "r²SCAN single point (12 atoms, 144 k-points, spin-polarised, light settings): 30 s on 16 vCPUs (Intel Xeon).", "r²SCAN relaxation (6 atoms, 400 k-points, 5 steps): 24 s on 4 vCPUs (Intel Xeon).", "r²SCAN single point with band energies (6 atoms, 400 k-points, bands at 172 k-points): 63 s on 4 vCPUs (Intel Xeon).", "r²SCAN single point with density of states (6 atoms, 147 k-points, 1,176-point k-mesh for the density of states): 41 s on 4 vCPUs (Intel Xeon).", "r²SCAN+SOC single point with density of states (6 atoms, 147 k-points, 1,176-point k-mesh for the density of states): 20 s on 16 vCPUs (Intel Xeon).", "Together these used 47 vCPU-minutes."]}}